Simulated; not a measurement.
{"material": "amorphous SiO₂/largely crystalline HfO₂ with an oxide layer of 75% V and 25% Zr", "family": "dipole layers between amorphous silica and largely crystalline hafnia", "design": {"dopant": "Zr", "codopant": "V", "share": 75}, "added_cations_1e14_per_cm2": {"V": 5.44, "Zr": 1.81}, "method": "Learned potentials made this structure. NEP89 quenched the two films, and PET-MAD relaxed them, and then, with every mass set to 25 u, melted the middle of the stack at 5000 K, held it at 3200 K for 4.5 ps, cooled it to 1400 K in 9 ps and then to 100 K, and relaxed it. r²SCAN at 500 eV (PAW, Γ point, dipole correction) then relaxed it for up to 12 steps, towards 0.12 eV/Å. Atoms tagged 0 stayed where the potentials put them, and those tagged 2 moved as one body. The undoped stacks' and crystalline oxides' values were calculated beforehand in the DFT code, with the same PAW files. A threshold shift is the vacuum step of a blank, which is the same stack with a layer of HfO₂, less this stack's.", "check_against_measurements": "This method missed its check: for six elements, differences between mean shifts were 0.32 V off, where 0.25 was allowed and predicting no change gives 0.44. That supports a large change's direction, and not its size. The other quantities are unchecked. No measured shift was compared for V. No measured shift was compared for Zr.", "limits": "There is no silicon channel, gate metal or fixed charge, and the layer was put at the interface by hand. The potentials have no explicit long-range electrostatics. PET-MAD's energies favour large dipoles more than r²SCAN's do, so it probably exaggerates differences between layers. The slab's free faces can set its gap. The melt's height is fixed by an assumed volume for each oxide, which the added thickness mostly repeats.", "note": "This is one small glass. Its step scatters from glass to glass by 0.6 to 1.2 V, depending on the layer, so only the mean of many is a prediction. A state's shares are as the DFT code divides it among the atoms, and another division would give other shares.", "zero_of_the_shifts": "The blank only adds HfO₂ to HfO₂, which should shift nothing, yet its vacuum step lies 0.26 ± 0.05 V from that of the stack with no layer, for an unknown cause. So the zero of these shifts is unsure by about that much, and those from the blank were mostly more negative than the measured ones. This layer's mean shift is negative from the blank and positive from the stack with no layer, so the calculation doesn't show which way it moves a threshold.", "threshold_shift_of_all_cells_V": {"mean": -0.141, "standard_error": 0.065, "cells": 125, "mean_from_the_stack_with_no_layer": 0.126}, "r2SCAN": {"vacuum_step_hafnia_less_silica_eV": -2.817, "slab_gap_eV": 1.237, "highest_filled_state_shares": {"O": 0.93, "Si": 0.02, "Hf": 0.01, "V": 0.04, "Zr": 0.0}, "lowest_empty_state_shares": {"O": 0.24, "Si": 0.0, "Hf": 0.03, "V": 0.73, "Zr": 0.0}, "threshold_shift_V": 0.818, "largest_force_left_eV_per_angstrom": 0.101, "dopants": {"V": {"effective_coordination_number": 3.81, "oxygen_bond_angstrom": 1.726, "share_of_its_oxygens_on_Si": 0.18, "share_of_its_oxygens_on_Hf": 0.64}, "Zr": {"effective_coordination_number": 5.04, "oxygen_bond_angstrom": 2.069, "share_of_its_oxygens_on_Si": 0.36, "share_of_its_oxygens_on_Hf": 0.55}}, "Si_O_Si_bridges": 44, "oxygens_on_one_Si": 9, "O_O_bonds": 0}, "HSE06_on_that_structure": {"vacuum_step_hafnia_less_silica_eV": -3.028, "slab_gap_eV": 2.422}, "structure_from_the_learned_potentials": {"cell_angstrom": [10.5, 10.5, 30.0], "elements": "O O O O Si O O Si O O O Si O O Si O O Si O O O O O O O O O O Si O Si O Si O O Si O Si O O O O Si O Si O O Si O O Si Si Si O O Si O O O O O Si Si O Si Si O Si Si Si O O O O O O O O O O O Hf Hf O Hf Hf O O O O O O O O O O O O O Hf O Hf O Hf O O O Hf O O O O Hf O O O O O Hf O Hf O Hf Hf Hf Hf Hf Hf Hf Hf O O O Hf Hf O O Hf O O O Hf O Hf O V O O O V O O O V O Zr O V O O O Zr O O V O O O O O V", "tags": "101111010100111100110011010010011000100010010101010101110000000101001001112111112221212111222121222222121211122211112212112111112122122222221112111111111111111111111111111", "positions_angstrom": [[3.865, 1.397, 10.219], [8.316, 8.392, 5.532], [6.285, 0.42, 10.556], [2.185, 0.218, 12.017], [3.407, 1.275, 11.811], [1.03, 2.002, 9.921], [6.318, 6.711, 5.353], [6.279, 0.238, 12.212], [1.421, 1.264, 5.607], [5.837, 9.261, 12.963], [6.534, 1.057, 6.032], [5.37, 5.598, 6.045], [4.297, 9.422, 10.315], [4.138, 5.102, 9.764], [8.959, 10.015, 11.142], [2.111, 1.455, 18.665], [9.181, 1.003, 5.673], [1.27, 0.757, 8.904], [7.912, 10.138, 12.348], [10.245, 2.658, 12.198], [0.269, 9.429, 5.808], [5.67, 9.144, 5.84], [8.073, 7.346, 12.268], [3.264, 7.469, 9.076], [2.613, 5.385, 7.648], [8.815, 4.81, 12.593], [7.86, 4.992, 8.209], [8.038, 2.604, 7.39], [4.295, 5.459, 11.359], [3.978, 0.631, 5.808], [2.709, 4.539, 6.264], [9.237, 6.08, 10.255], [3.612, 8.03, 10.557], [3.137, 3.019, 6.561], [5.168, 0.045, 8.105], [8.206, 8.943, 8.432], [9.233, 0.963, 10.469], [0.126, 0.5, 6.191], [1.202, 4.577, 5.672], [2.591, 0.856, 7.977], [2.917, 2.653, 12.447], [9.595, 8.329, 7.854], [6.825, 8.054, 6.114], [4.643, 7.051, 11.327], [2.78, 1.459, 6.476], [8.35, 9.005, 10.016], [8.992, 4.563, 5.87], [9.205, 6.241, 11.889], [10.44, 6.802, 5.879], [3.153, 2.052, 15.187], [10.389, 5.257, 6.352], [1.374, 9.54, 11.285], [3.793, 6.082, 8.489], [2.226, 8.164, 11.394], [9.393, 3.541, 9.836], [9.863, 3.785, 13.301], [3.939, 5.173, 5.376], [8.042, 10.459, 7.867], [7.034, 8.044, 7.743], [0.086, 0.824, 7.803], [4.993, 6.322, 7.446], [9.786, 8.22, 6.238], [7.77, 4.099, 6.86], [10.344, 9.431, 11.782], [9.235, 4.966, 9.079], [4.917, 0.259, 9.695], [6.305, 4.276, 6.201], [5.329, 0.082, 6.482], [10.089, 2.326, 10.621], [7.97, 1.132, 6.755], [10.423, 5.112, 7.987], [1.304, 9.863, 9.686], [7.389, 9.126, 19.825], [9.976, 3.421, 20.91], [5.757, 7.061, 24.593], [9.736, 7.104, 20.978], [1.992, 3.427, 20.307], [4.483, 3.525, 21.058], [4.988, 0.113, 21.037], [1.799, 8.797, 18.524], [8.52, 1.81, 22.83], [1.8, 8.807, 24.219], [4.386, 0.058, 23.12], [4.545, 2.11, 18.954], [9.633, 3.56, 23.12], [0.66, 5.3, 20.295], [5.798, 5.305, 22.637], [8.917, 3.034, 14.498], [7.479, 1.498, 19.712], [0.661, 1.776, 16.106], [8.199, 7.056, 24.645], [2.947, 0.058, 24.643], [3.271, 5.308, 22.831], [6.609, 6.738, 19.699], [0.506, 7.06, 24.591], [3.436, 7.22, 17.004], [5.757, 3.557, 24.594], [0.549, 8.806, 22.634], [2.947, 3.557, 24.647], [1.799, 5.307, 24.219], [8.198, 0.057, 24.643], [7.052, 8.807, 24.22], [2.746, 10.429, 16.825], [1.8, 1.806, 24.219], [1.771, 6.919, 20.606], [0.548, 5.308, 22.633], [9.926, 0.126, 20.974], [0.814, 8.58, 20.53], [2.002, 10.357, 20.466], [3.27, 1.809, 22.83], [8.522, 8.807, 22.83], [8.519, 5.309, 22.829], [8.504, 7.2, 19.278], [4.088, 4.842, 18.886], [7.313, 1.35, 15.47], [9.257, 5.324, 19.238], [8.198, 3.559, 24.646], [5.798, 1.8, 22.637], [2.558, 5.499, 16.892], [0.547, 1.799, 22.635], [3.979, 3.801, 13.618], [6.842, 3.896, 20.214], [7.05, 1.806, 24.221], [5.533, 8.735, 20.441], [2.12, 8.366, 16.075], [8.578, 3.398, 19.366], [0.836, 1.691, 20.405], [5.38, 5.332, 20.462], [4.385, 3.559, 23.123], [5.75, 1.955, 20.568], [2.947, 7.057, 24.644], [5.798, 8.806, 22.636], [9.946, 1.745, 18.876], [9.636, 0.059, 23.118], [7.05, 5.308, 24.221], [3.27, 8.808, 22.83], [0.507, 3.56, 24.589], [4.385, 7.06, 23.12], [5.758, 0.059, 24.592], [0.506, 0.058, 24.591], [9.875, 8.772, 19.078], [8.778, 10.496, 19.305], [5.256, 4.491, 12.193], [9.636, 7.058, 23.118], [0.12, 6.67, 12.518], [7.126, 2.51, 14.275], [4.75, 0.848, 12.606], [8.668, 0.003, 17.213], [5.761, 3.411, 14.649], [8.97, 8.918, 16.346], [8.205, 8.94, 14.85], [8.39, 3.328, 17.389], [4.509, 7.096, 21.038], [2.309, 1.696, 16.518], [1.186, 6.525, 15.888], [9.131, 1.917, 16.377], [8.394, 7.597, 17.257], [2.768, 10.126, 18.738], [3.121, 4.977, 14.976], [6.38, 7.083, 14.304], [2.963, 5.356, 12.352], [1.646, 6.229, 13.722], [6.945, 1.756, 12.808], [4.307, 9.429, 18.94], [3.297, 3.285, 19.035], [0.109, 8.994, 16.091], [2.397, 8.073, 14.227], [1.339, 5.215, 18.48], [0.595, 4.439, 14.033], [2.835, 3.338, 17.305], [7.128, 8.207, 13.49]]}, "structure_after_r2SCAN": {"cell_angstrom": [10.5, 10.5, 30.0], "elements": "O O O O Si O O Si O O O Si O O Si O O Si O O O O O O O O O O Si O Si O Si O O Si O Si O O O O Si O Si O O Si O O Si Si Si O O Si O O O O O Si Si O Si Si O Si Si Si O O O O O O O O O O O Hf Hf O Hf Hf O O O O O O O O O O O O O Hf O Hf O Hf O O O Hf O O O O Hf O O O O O Hf O Hf O Hf Hf Hf Hf Hf Hf Hf Hf O O O Hf Hf O O Hf O O O Hf O Hf O V O O O V O O O V O Zr O V O O O Zr O O V O O O O O V", "tags": "101111010100111100110011010010011000100010010101010101110000000101001001112111112221212111222121222222121211122211112212112111112122122222221112111111111111111111111111111", "positions_angstrom": [[3.856, 1.406, 10.222], [8.316, 8.392, 5.532], [6.262, 0.417, 10.543], [2.196, 0.215, 12.039], [3.4, 1.289, 11.806], [1.03, 1.994, 9.93], [6.318, 6.711, 5.353], [6.264, 0.261, 12.189], [1.421, 1.264, 5.607], [5.792, 9.292, 12.949], [6.534, 1.057, 6.032], [5.37, 5.598, 6.045], [4.256, 9.441, 10.316], [4.172, 5.106, 9.751], [8.947, 10.031, 11.145], [2.171, 1.454, 18.54], [9.181, 1.003, 5.673], [1.27, 0.757, 8.904], [7.886, 10.144, 12.348], [10.278, 2.681, 12.189], [0.269, 9.429, 5.808], [5.67, 9.144, 5.84], [8.042, 7.348, 12.263], [3.246, 7.458, 9.087], [2.613, 5.385, 7.648], [8.828, 4.833, 12.573], [7.86, 4.992, 8.209], [8.038, 2.604, 7.39], [4.321, 5.472, 11.331], [3.978, 0.631, 5.808], [2.709, 4.539, 6.264], [9.216, 6.098, 10.24], [3.597, 8.037, 10.553], [3.137, 3.019, 6.561], [5.168, 0.045, 8.105], [8.206, 8.943, 8.432], [9.207, 0.988, 10.494], [0.126, 0.5, 6.191], [1.202, 4.577, 5.672], [2.591, 0.856, 7.977], [2.903, 2.672, 12.428], [9.595, 8.329, 7.854], [6.825, 8.054, 6.114], [4.642, 7.07, 11.322], [2.78, 1.459, 6.476], [8.353, 9.016, 10.022], [8.992, 4.563, 5.87], [9.186, 6.265, 11.861], [10.44, 6.802, 5.879], [3.234, 2.121, 15.133], [10.389, 5.257, 6.352], [1.368, 9.553, 11.291], [3.793, 6.082, 8.489], [2.208, 8.165, 11.392], [9.398, 3.553, 9.848], [9.894, 3.821, 13.267], [3.939, 5.173, 5.376], [8.042, 10.459, 7.867], [7.034, 8.044, 7.743], [0.086, 0.824, 7.803], [4.993, 6.322, 7.446], [9.786, 8.22, 6.238], [7.77, 4.099, 6.86], [10.338, 9.476, 11.8], [9.235, 4.966, 9.079], [4.896, 0.265, 9.679], [6.305, 4.276, 6.201], [5.329, 0.082, 6.482], [10.091, 2.334, 10.616], [7.97, 1.132, 6.755], [10.423, 5.112, 7.987], [1.3, 9.87, 9.698], [7.474, 9.134, 19.723], [10.065, 3.436, 20.786], [5.859, 7.084, 24.462], [9.821, 7.126, 20.845], [2.068, 3.466, 20.149], [4.55, 3.549, 20.922], [5.06, 0.134, 20.909], [1.858, 8.846, 18.4], [8.622, 1.833, 22.7], [1.902, 8.83, 24.088], [4.488, 0.081, 22.989], [4.606, 2.148, 18.806], [9.735, 3.583, 22.989], [0.702, 5.358, 20.177], [5.9, 5.328, 22.506], [8.937, 3.072, 14.45], [7.555, 1.511, 19.622], [0.723, 1.788, 16.004], [8.301, 7.079, 24.514], [3.049, 0.08, 24.513], [3.373, 5.331, 22.7], [6.672, 6.765, 19.548], [0.608, 7.083, 24.46], [3.478, 7.295, 16.874], [5.859, 3.58, 24.464], [0.651, 8.829, 22.503], [3.05, 3.58, 24.516], [1.901, 5.33, 24.088], [8.3, 0.08, 24.512], [7.154, 8.83, 24.089], [2.832, 10.47, 16.721], [1.902, 1.828, 24.088], [1.842, 6.964, 20.507], [0.65, 5.331, 22.502], [10.03, 0.141, 20.846], [0.89, 8.62, 20.394], [2.118, 10.384, 20.357], [3.372, 1.832, 22.7], [8.624, 8.83, 22.699], [8.621, 5.332, 22.698], [8.572, 7.221, 19.135], [4.18, 4.9, 18.76], [7.36, 1.369, 15.384], [9.293, 5.338, 19.139], [8.3, 3.582, 24.516], [5.9, 1.822, 22.506], [2.581, 5.588, 16.772], [0.649, 1.822, 22.504], [3.994, 3.806, 13.578], [6.907, 3.901, 20.102], [7.152, 1.829, 24.09], [5.612, 8.751, 20.302], [2.185, 8.444, 15.919], [8.642, 3.409, 19.251], [0.912, 1.719, 20.266], [5.474, 5.361, 20.328], [4.487, 3.582, 22.992], [5.812, 1.973, 20.427], [3.05, 7.08, 24.514], [5.9, 8.828, 22.506], [10.016, 1.757, 18.758], [9.738, 0.082, 22.987], [7.152, 5.33, 24.09], [3.372, 8.831, 22.699], [0.609, 3.582, 24.458], [4.487, 7.082, 22.989], [5.86, 0.082, 24.462], [0.608, 0.081, 24.46], [9.943, 8.794, 18.954], [8.849, 10.51, 19.19], [5.279, 4.513, 12.18], [9.738, 7.081, 22.987], [0.103, 6.716, 12.473], [7.148, 2.546, 14.204], [4.752, 0.904, 12.621], [8.708, -0.005, 17.108], [5.798, 3.446, 14.612], [9.03, 8.928, 16.224], [8.215, 8.939, 14.763], [8.424, 3.314, 17.288], [4.602, 7.115, 20.918], [2.363, 1.73, 16.442], [1.212, 6.62, 15.785], [9.182, 1.915, 16.273], [8.507, 7.576, 17.125], [2.849, 10.149, 18.632], [3.16, 5.032, 14.902], [6.321, 7.104, 14.298], [2.966, 5.35, 12.286], [1.669, 6.269, 13.612], [6.949, 1.807, 12.734], [4.391, 9.434, 18.812], [3.387, 3.358, 18.916], [0.162, 9.07, 15.922], [2.495, 8.093, 14.096], [1.378, 5.31, 18.381], [0.626, 4.486, 13.993], [2.802, 3.403, 17.243], [7.064, 8.208, 13.455]]}, "run_times": ["melt and quench of 2 cells with the learned potential PET-MAD, 64 runs (171 atoms): 2,370 to 6,006 s each on 4 vCPUs (AMD EPYC, Intel Xeon).", "r²SCAN relaxation, 128 runs (171 atoms): 114 to 1,258 s each on 16 vCPUs (AMD EPYC, Intel Xeon).", "HSE06 single point, 3 runs (171 atoms): 1,173 to 1,382 s each on 16 vCPUs (Intel Xeon)."]}